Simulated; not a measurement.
{"formula": "Ga3Ge", "space_group": "P4/mmm", "property": "optical response and colour of a metal", "method": {"name": "r²SCAN", "program": "dft", "known_error": "In our tests on 21 metals, its reflectance near 633 nm missed the measured one by 4 percentage points in the median, but by 19 to 28 in copper, TiN and AuAl₂, and in an earlier test by 38 in VN."}, "notes": ["The spectrum is that of independent particles, without local fields or spin–orbit coupling. The free electrons' damping isn't calculated, but taken as 0.1 eV. The transitions between bands are smeared by 0.1 eV, and their lifetimes, which would smooth peaks and dips, are left out.", "A reflectance is a flat surface's at normal incidence, and the colour is that of its mirror reflection in daylight. They and ε are means over polarisations. The film is free-standing and has that mean ε, and the sunlight is AM1.5G. The sphere is far smaller than the wavelength, and a value for a range is a mean over photon energy.", "The lowest plasmon is taken as the first energy at which ε₁ rises through zero with an ε₂ under 2, or under 5 if that zero is sharp. The strongest peak of energy loss can lie far higher. Over 8 eV ε₁ often grazes zero, so the plasmon can be many eV wide, and another zero could have counted. Its energy hasn't been tested against measurement."], "structure": {"cell": {"a": 5.132, "c": 2.782}, "sites": [["Ga", "1a", 0, 0, 0], ["Ga", "2e", 0, 0.5, 0.5], ["Ge", "1c", 0.5, 0.5, 0]], "relaxed_in": "r²SCAN", "starting_structure": "a calculated one from the Alexandria database"}, "values": {"unscreened_plasma_energy_of_free_electrons_eV": 12.27, "least_unscreened_plasma_energy_over_polarisations_eV": 11.37, "polarisation_of_plasmon_and_onset": "along c", "lowest_plasmon_eV": 14.68, "interband_onset_eV": null, "reflectance_percent": {"450 nm": 91, "550 nm": 88, "633 nm": 89, "650 nm": 90}, "permittivity_at_633_nm": {"ε1": -49, "ε2": 19}, "interband_ε2": {"0.5 eV": 124, "0.75 eV": 68, "1 eV": 42, "1.25 eV": 26, "1.5 eV": 20, "2 eV": 16, "3 eV": 6.3, "5 eV": 1.3}, "plasmonic_quality_−ε1/ε2_at_633_nm": 2.6, "colour_CIELAB": {"L*": 95, "a*": 1, "b*": -2, "C*": 2}, "sunlight_absorbed_by_an_opaque_piece_percent": 8, "daylight_through_a_10_nm_film_percent": 9, "width_of_hyperbolic_range_eV": 0.0, "absorption_of_a_small_sphere_in_water_um2_per_um3": {"400 to 700 nm": 2.8, "700 to 1350 nm": 0.65}, "mean_interband_ε2_from_800_to_2500_nm": 51}, "ground_state": {"method": "r²SCAN", "program": "dft", "energy_above_hull_meV_per_atom": 251, "magnetic_order": "none"}, "notes_on_the_results": {"notes": ["The free electrons' plasma energy is 12.27 eV (11.4 across c and 13.9 along c). The plasmon is given for light polarised along c, where the crystal conducts best. With the transitions between bands, the lowest plasmon lies at 14.68 eV, where that polarisation's ε₁ rises through zero and ε₂, with the free electrons' part, is 0.02.", "For light polarised along c, the ε₂ of the transitions between bands is already over 1 at 0.3 eV, the lowest energy that is looked at, so no onset is given. But it falls under 1 higher up. Counting only energies below 5 eV, it stays there longest from 3.31 eV, and that stretch lasts up to 19 eV, as far as is looked. A clear window, in which it stays under 1 just above the plasmon, is looked for only where the plasmon lies under 5 eV.", "At 633 nm, by axis, ε is −40 + 25i across c and −67 + 6.8i along c. Depending on the polarisation, it reflects 85% across c and 98% along c, a contrast of 12 points by the unrounded values.", "The absorption of a small sphere of it in water has no strong, clear peak between 0.5 and 5 eV, but rises to 28 μm² per μm³ by 5 eV. The sphere's plasmon needs ε₁ near −3.5 and a small ε₂.", "The remaining notes are on the crystal's structure and ground state.", "The crystal's relaxation began in space group Pmm2 with 4 atoms in the primitive cell, and ended within 0.03 Å of the higher symmetry of space group P4/mmm."]}, "run_times": {"this_property": ["r²SCAN single point with independent-particle optics (4 atoms, 784 k-points, 23 empty bands, k·p interpolation between the k-points): 7.4 min on 4 vCPUs (AMD EPYC)."]}}